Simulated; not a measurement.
{"formula": "VNi3Rh", "space_group": "Cm", "property": "orbital make-up of the electronic states", "method": {"name": "r²SCAN, with Löwdin's projections of the states", "program": "our DFT code", "known_error": "In our tests on 61 crystals, our DFT code and VASP agreed within 0.05 eV on a centre and 1 point on a share nine times in ten, but another choice of orbitals often changes a share by 10 to 60% of itself, and typically moves a centre by 0.1 eV, or by 0.3 for an early metal's d and 0.7 for a metal's p."}, "notes": ["Our DFT code projects the states on free atoms' orbitals, made orthogonal by Löwdin's method, and our own script averages over energy, so counts and shares are approximate.", "A shell's centre is the mean energy of the middle 80% of its filled states, over all its element's atoms, and its marks are the means around their 10% and 90% points. Its count includes its share of the bonds, so a formally empty shell has one too.", "Energies are from the Fermi level, and states are counted down to −12 eV, or −17 for V 3d. A shell may have gaps between its marks, so its centre is a mean and needn't be a level. Weight in a distant band can pull a mark far out, and the centre too.", "Densities of states are of both spins, and are converged to about 5%, except beside narrow peaks and in dips. Those at the Fermi level are averaged over about 0.1 eV, so beside a steep edge they take in its tail.", "The rest of the states lies in shells that aren't named, such as most elements' outer s, or in no orbital, as between the atoms. Most metals' empty p shells aren't projected on, so their neighbours' counts and shares take in part of that weight.", "The remaining notes are on the crystal's structure and ground state.", "r²SCAN can give a metal moments that are too large, or that the real one lacks, and can choose the wrong order."], "values": {"filled_shells": {"V 3d": {"electrons_per_atom": 3.9, "centre_eV": -2.39, "lower_mark_eV": -4.8, "upper_mark_eV": -0.3}, "Ni 3d": {"electrons_per_atom": 8.8, "centre_eV": -2.2, "lower_mark_eV": -4.2, "upper_mark_eV": -0.7}, "Rh 4d": {"electrons_per_atom": 8.3, "centre_eV": -3.36, "lower_mark_eV": -5.1, "upper_mark_eV": -0.9}}, "states_at_the_fermi_level_per_eV_per_atom": 1.12, "mean_states_per_eV_per_atom_in_ranges_from_the_fermi_level": {"−1.5 to 0 eV": 1.55, "−0.3 to 0 eV": 1.03, "0 to 0.3 eV": 1.17, "0 to 1.5 eV": 1.01}, "shares_at_the_fermi_level_percent": {"Ni 3d": 55, "V 3d": 21, "Rh 4d": 14, "the rest": 10}, "states_at_the_fermi_level_per_eV_per_atom_of_its_element": {"V 3d": 1.18, "Ni 3d": 1.03, "Rh 4d": 0.78}}, "structure": {"cell": {"a": 8.011, "b": 3.562, "c": 5.662, "beta": 134.02}, "sites": [["V", "2a", 0, 0, 0], ["Ni", "2a", 0.1895, 0, 0.5801], ["Ni", "2a", 0.4025, 0, 0.2051], ["Ni", "2a", 0.7939, 0, 0.3976], ["Rh", "2a", 0.5984, 0, 0.8022]], "relaxed_in": "r²SCAN", "starting_structure": "a calculated one from the Alexandria database"}, "ground_state": {"method": "r²SCAN", "program": "our DFT code", "energy_above_hull_meV_per_atom": 65, "magnetic_order": "ferromagnetic"}, "notes_on_the_results": {"notes": ["Within 1.5 eV of the Fermi level the density of states, per eV and atom and averaged over about 0.1 eV, is highest (2.37) at the lower end of that range. Within 1.5 eV of the Fermi level it is lowest (0.51) at +0.85 eV."]}, "run_times": {"this_property": ["Our DFT code, r²SCAN single point with density of states (5 atoms, 12×12×12 k-mesh, 22×22×22 k-mesh for the density of states, spin-polarised): 2.2 min on 16 vCPUs (AMD EPYC)."]}}